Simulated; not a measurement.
{"formula": "Nd2AlO3N", "space_group": "I4mm", "property": "elastic stiffness", "method": {"name": "r²SCAN, from the stresses under strains of about 1% with the atoms relaxed, at 0 K", "program": "our DFT code", "known_error": "In our tests of r²SCAN on semiconductors and insulators without moments, the bulk modulus was typically 6% from the measured one (167 crystals), and the shear modulus 4%, mostly too high (57)."}, "notes": ["The constants are the independent ones, in Voigt's notation, with x along a and y in the plane of a and b.", "The first three moduli are a polycrystal's, as Hill's means of Reuss's and Voigt's bounds, and they give the sound speeds and the Debye temperature. The hydrostatic bulk modulus is a single crystal's, in the limit of zero pressure. The minimum conductivity is Cahill's estimate of what vibrations alone would carry in the same solid fully disordered, at high temperature, and isn't the crystal's.", "An elastically stable crystal can still have unstable vibrations.", "With 4f held in the core, any softening from those electrons' order or their response to a strain is left out. In our tests on 19 such crystals of trivalent lanthanides, eight of them elements, the bulk modulus was typically 4% from the measured one.", "The remaining notes are on the crystal's structure and ground state.", "Nd is calculated as trivalent, with its 4f electrons held in the core, so their moment and levels are left out. Its PAW file is pslibrary's, regenerated with an added f projector that was set by agreement with VASP.", "The gap in r²SCAN is typically 20 to 30% too narrow, by our tests."], "values": {"bulk_modulus_GPa": 191, "shear_modulus_GPa": 118, "young_modulus_GPa": 293, "poisson_ratio": 0.25, "elastically_stable": true, "elastic_constants_GPa": {"C11": 333, "C12": 105, "C13": 136, "C33": 301, "C44": 132, "C66": 136}, "density_g_per_cm3": 7.26, "hydrostatic_bulk_modulus_GPa": 191, "bulk_modulus_bounds_GPa": [191, 191], "shear_modulus_bounds_GPa": [116, 120], "universal_anisotropy_index": 0.17, "bulk_over_shear_modulus": 1.63, "young_moduli_along_x_y_z_GPa": [265, 265, 218], "linear_compressibilities_along_x_y_z_per_TPa": [1.74, 1.74, 1.76], "longitudinal_sound_speed_km_per_s": 6.92, "transverse_sound_speed_km_per_s": 4.02, "mean_sound_speed_km_per_s": 4.46, "debye_temperature_K": 575, "minimum_lattice_thermal_conductivity_W_per_m_K": 1.6}, "measured": ["Measured: density 7.23 g/cm³ (tetragonal, X-ray density from lattice parameters).", "Measured: density 7.05 g/cm³ (tetragonal, experimental, not X-ray)."], "structure": {"cell": {"a": 3.711, "c": 12.541}, "sites": [["Nd", "2a", 0, 0, 0], ["Nd", "2a", 0, 0, 0.2881], ["Al", "2a", 0, 0, 0.6504], ["O", "2a", 0, 0, 0.4788], ["O", "4b", 0, 0.5, 0.1382], ["N", "2a", 0, 0, 0.811]], "relaxed_in": "r²SCAN", "starting_structure": "a measured one from the Crystallography Open Database"}, "ground_state": {"method": "r²SCAN", "program": "our DFT code", "energy_above_hull_meV_per_atom": 22, "magnetic_order_without_4f_moments": "none"}, "run_times": {"this_property": ["Our DFT code, r²SCAN relaxation in a fixed cell for the elastic constants (7 atoms, 243 k-points, 5 steps): 11 s on 16 vCPUs (AMD EPYC).", "Our DFT code, r²SCAN relaxation in a fixed cell for the elastic constants, 3 runs (7 atoms, 243 k-points): from 39 s (5 steps) to 45 s (6 steps) on 4 vCPUs (AMD EPYC), summing to 2.0 min.", "Together these used 11 vCPU-minutes."]}}